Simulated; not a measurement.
{"formula": "Na4BaBi2", "space_group": "R-3m", "property": "relaxed structure and formation energy", "method": {"name": "r²SCAN+rVV10", "program": "our DFT code", "known_error": "On compounds with a large volume per atom in our tests, it missed measured formation enthalpies by 0.06 eV per atom and volumes by 1.7% on average. Its competing phases and elements may have used any of our builds. Put on one zero, their energies agreed within 0.13 meV per atom in nine of ten, but about one magnetic run in fifty ended in another state."}, "notes": ["A learned potential took the relaxation's first steps, and DFT finished it. No distortion of lower symmetry was looked for, except any that an order of spins or orbitals brings, so the crystal may be unstable against one.", "The values with spin–orbit coupling rest on a further run, with no atom moved. All the others leave it out. In our tests on six compounds, our DFT code and VASP differed by 0.01 eV per atom on average in the coupling's effect on the formation energy.", "The hull is built from a list of measured and predicted phases of these elements, in the same method. Most of those were relaxed by a learned potential and then loosely by DFT, which in a few left the potential's cell as it was.", "Without spin–orbit coupling, which lowers free atoms of Tl, Pb, Bi and Po, the cohesive energy is too high.", "A label such as Na1 counts that element's sites, in the structure's order.", "The formation energy is relative to bcc Na, bcc Ba and rhombohedral Bi.", "Our list of phases has no other structure of this formula, so none was compared.", "Its two gaps alone don't show whether spin–orbit coupling has inverted the bands.", "Without spin–orbit coupling, the gap in r²SCAN+rVV10 of a compound of Pb, Bi or Po can be far wider than the real one, as it is in PbTe and Bi₂Te₃.", "With spin–orbit coupling a gap in r²SCAN+rVV10 is usually too narrow, unless the bands are inverted, so it needn't be nearer the real one than the gap without."], "caution": "Some of these results are doubtful; see the notes after them.", "values": {"formation_energy_eV_per_atom": -0.686, "energy_above_hull_meV_per_atom": 13, "cohesive_energy_eV_per_atom": 2.38, "band_gap_eV": 0.67, "gap_is_direct": false, "least_direct_gap_eV": 0.7, "density_g_per_cm3": 4.71, "volume_Å3_per_atom": 32.57, "magnetic_order": "none", "formation_energy_with_spin_orbit_eV_per_atom": -0.672, "band_gap_with_spin_orbit_eV": 0.19, "least_direct_gap_with_spin_orbit_eV": 0.19, "dimensions_of_bonding": 3, "is_polar": false, "nearest_neighbours_Å": {"Na–Bi": 3.1, "Ba–Bi": 3.77}, "neighbours": {"Na1": "4 Bi (1 at 3.23 and 3 at 3.50 Å), 6 Na (3 at 3.41 and 3 at 3.47 Å) and 1 Ba at 3.80 Å", "Na2": "3 Bi at 3.10 Å, 3 Na at 3.41 Å and 3 Ba at 3.89 Å", "Ba": "6 Bi at 3.77 Å and 8 Na (2 at 3.80 and 6 at 3.89 Å)", "Bi": "7 Na (3 at 3.10, 1 at 3.23 and 3 at 3.50 Å) and 3 Ba at 3.77 Å"}, "lowest_mixture_of_other_formulas": [{"formula": "Na3Bi", "space_group": "P6_3/mmc", "share_of_atoms": 0.571, "formation_energy_eV_per_atom": -0.495, "structure_is_from": "the Materials Project"}, {"formula": "NaBaBi", "space_group": "P-62m", "share_of_atoms": 0.429, "formation_energy_eV_per_atom": -0.97, "structure_is_from": "the Materials Project"}], "energy_above_that_mixture_meV_per_atom": 13}, "structure": {"cell": {"a": 5.356, "c": 27.536}, "sites": [["Na", "6c", 0, 0, 0.1379], ["Na", "6c", 0, 0, 0.4188], ["Ba", "3a", 0, 0, 0], ["Bi", "6c", 0, 0, 0.2551]], "relaxed_in": "r²SCAN+rVV10", "before_relaxation": {"source": "a calculated one from the Alexandria database", "space_group": "R-3m", "cell": {"a": 5.441, "c": 27.901}, "sites": [["Na", "6c", 0, 0, 0.1385], ["Na", "6c", 0, 0, 0.4195], ["Ba", "3a", 0, 0, 0], ["Bi", "6c", 0, 0, 0.2558]]}}, "notes_on_the_results": {"notes": ["With a gap as narrow as this crystal's, r²SCAN+rVV10 can put the wrong valley lowest, as it does in Ge.", "The relaxed crystal is itself among the listed phases, one from Alexandria.", "No moments survive from a start with parallel spins.", "The band gap is indirect, from a point near k = (0.01, 0.1, 0.04) to Γ. At their nearest, the two edges' k-points lie 0.14 Å⁻¹ apart. The least direct gap lies at Γ. Here k is in the reciprocal axes of the conventional cell."]}, "run_times": {"relaxation_and_ground_state": ["The learned potential PET-MAD, first guess at the structure, which DFT may not use (7 atoms): 15 s on 4 vCPUs (Intel Xeon).", "Our DFT code, r²SCAN+rVV10 single point, 3 runs (7 atoms): from 6 s (49 k-points, spin-polarised) to 25 s (196 k-points) on 4 vCPUs, summing to 39 s.", "Our DFT code, r²SCAN+rVV10 relaxation (7 atoms, 108 k-points, 5 steps): 7 s on 4 vCPUs (Intel Xeon 6975P-C).", "Our DFT code, r²SCAN+rVV10 single point with band energies, 2 runs (7 atoms, 108 k-points): 7 s (bands at 11 k-points) and 11 s (bands at 68 k-points) on 4 vCPUs (Intel Xeon 6975P-C).", "Our DFT code, r²SCAN+rVV10 single point with band energies (7 atoms, 108 k-points, bands at 14 k-points): 3 s on 16 vCPUs (AMD EPYC).", "Our DFT code, r²SCAN+rVV10+SOC single point with band energies (7 atoms, 50 k-points, bands at 9 k-points): 16 s on 4 vCPUs (Intel Xeon Platinum 8259CL).", "Our DFT code, r²SCAN+rVV10+SOC single point with band energies (7 atoms, 50 k-points, with a search for the band edges over many further k-points): 7 s on 16 vCPUs (Intel Xeon).", "Together these used 9.0 vCPU-minutes."]}}